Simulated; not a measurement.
{"formula": "LaY3Mg2", "space_group": "P4/mmm", "property": "Bader charges", "method": {"name": "r²SCAN, with Bader's analysis of the density", "program": "our DFT code", "known_error": "In our tests on over 100 crystals, our DFT code's and VASP's mean charges of an element differed by 0.01 e in the median, and by about 0.3 e at most, in perchlorates, where our DFT code's match a calculation with all the electrons."}, "notes": ["Sites are numbered by element in the order of the structure's list, and are given only where an element's atoms differ by 0.05 e or more.", "A Bader charge is not an oxidation state: in a salt it's usually smaller, and in an alloy it also counts how the atoms share the space.", "Our own script averages the atoms' charges, and gives any maximum of the density on a bond between two like atoms of a non-metal or metalloid to those atoms.", "Electrons between the atoms, as in an electride, count as an atom's unless the density has a maximum there."], "caution": "The crystal's structure or ground state is in some doubt; see the notes after the results.", "structure": {"cell": {"a": 3.782, "c": 12.744}, "sites": [["La", "1a", 0, 0, 0], ["Y", "1d", 0.5, 0.5, 0.5], ["Y", "2h", 0.5, 0.5, 0.1984], ["Mg", "2g", 0, 0, 0.3498]], "relaxed_in": "r²SCAN", "starting_structure": "a calculated one from the Alexandria database"}, "values": {"mean_charges_e": {"La": 0.01, "Y": 0.64, "Mg": -0.96}, "charges_of_unlike_sites_e": {"Y1": 0.96, "Y2": 0.48}, "mean_basin_volumes_Å3": {"La": 37.3, "Y": 27.5, "Mg": 31.2}}, "ground_state": {"method": "r²SCAN", "program": "our DFT code", "energy_above_hull_meV_per_atom": 28, "magnetic_order": "ferromagnetic", "kind_of_order_is_decided_in_this_method": false}, "notes_on_the_results": {"notes": ["The remaining notes are on the crystal's structure and ground state.", "The magnetic order is undecided, since the lowest states are too close to rank with confidence. DFT often gives a metal weak moments that the real one lacks, so this one's may not be real."]}, "run_times": {"this_property": ["Our DFT code, r²SCAN single point with Bader charges, 2 runs (6 atoms, 486 k-points, spin-polarised): 55 to 72 s each on 4 vCPUs (AMD EPYC)."]}}